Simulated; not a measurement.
{"formula": "LaIn3Bi2", "space_group": "C2/c", "property": "electric field gradients and quadrupole couplings", "method": {"name": "r²SCAN+rVV10", "program": "dft", "known_error": "In our tests on 74 crystals, 83 quadrupole couplings of various elements lay typically 10% from the measured ones, and within 25% four times in five, though small ones can be far off."}, "notes": ["The gradients are for atoms at rest. Vzz is the tensor's principal value of largest size. A coupling is the size of eQVzz/h, for the isotope's tabulated quadrupole moment Q (Stone, IAEA, INDC(NDS)-0833, 2021, and for Bi arXiv:2503.19488). A site's number counts its element's sites in the structure's order. The gradients are calculated with harder PAW data than usual, which can change the gradients at elements other than Bi by about a tenth.", "Spin–orbit coupling is left out, which can move the gradients at and beside In and Bi. In our tests it moved some heavy elements' by next to nothing, and Bi's in Bi₂Se₃ by over half.", "At La, In1 and In2, a coarser mesh of k-points may change the gradient by up to a quarter, or by 0.04 × 10²¹ V/m² where it is small."], "caution": "The crystal's structure or ground state is in some doubt; see the notes after the results.", "values": {"sites": {"La": {"Vzz_1e21_V_per_m2": -4.68, "asymmetry": 0.55, "isotope": "139La", "quadrupole_coupling_size_MHz": 23.3, "highest_NQR_line_MHz": 4.83}, "In1": {"Vzz_1e21_V_per_m2": -13.1, "asymmetry": 0.12, "isotope": "115In", "quadrupole_coupling_size_MHz": 244, "highest_NQR_line_MHz": 40.7}, "In2": {"Vzz_1e21_V_per_m2": 8.92, "asymmetry": 0.59, "isotope": "115In", "quadrupole_coupling_size_MHz": 167, "highest_NQR_line_MHz": 27.0}, "Bi": {"Vzz_1e21_V_per_m2": -23.4, "asymmetry": 0.35, "Vzz_axis": "at 68° to its shortest bond (to In)", "isotope": "209Bi", "quadrupole_coupling_size_MHz": 238, "highest_NQR_line_MHz": 39.3}}}, "structure": {"cell": {"a": 6.713, "b": 11.604, "c": 8.927, "beta": 91.77}, "sites": [["La", "4e", 0, 0.1069, 0.25], ["In", "4e", 0, 0.6047, 0.25], ["In", "8f", 0.2454, 0.3682, 0.0692], ["Bi", "8f", 0.2273, 0.3733, 0.4081]], "relaxed_in": "r²SCAN+rVV10", "starting_structure": "a calculated one from the Alexandria database"}, "ground_state": {"method": "r²SCAN+rVV10", "program": "dft", "energy_above_hull_meV_per_atom": 78, "magnetic_order": "none"}, "notes_on_the_results": {"notes": ["By Löwdin's projections, Bi's p orbital along the axis of Vzz holds 1.14 electrons, and the two across it 1.03 each on average. These counts move charge from anions to cations, so they compare only between sites with like neighbours, and to about 0.03 electron. In our tests an imbalance of under 0.2 electron followed the gradient poorly.", "The remaining notes are on the crystal's structure and ground state.", "Started from a learned potential's guess instead, DFT relaxes the crystal into another form, with space group C2/c and 28.77 Å³ per atom, which is 14 meV per atom lower, and which the energy above the hull doesn't count."]}, "run_times": {"this_property": ["r²SCAN+rVV10 single point with electric field gradients, 2 runs (12 atoms, 800 eV cutoff): 97 s (600 k-points) and 1.8 min (240 k-points) on 16 vCPUs (Intel Xeon).", "r²SCAN+rVV10 single point (12 atoms, 240 k-points): 14 s on 16 vCPUs (AMD EPYC).", "Together these used 58 vCPU-minutes."]}}